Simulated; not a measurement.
{"formula": "Li2Te", "space_group": "Fm-3m", "property": "relaxed structure and ground state", "method": {"name": "HSEsol", "program": "dft", "in_general": "The crystal is relaxed with density functional theory in a plane-wave PAW code, using HSEsol, a hybrid of PBEsol with a quarter of exact exchange at short range, with spin. DFT starts from a learned potential's guess (PET-MAD or PET-OMat) where that lies near the starting structure, and from the starting structure too where the guess goes far. A few collinear magnetic orders are tried wherever a moment survives, and the relaxation keeps the starting symmetry unless such an order lowers it. All this is at 0 K, for perfectly ordered crystals, without zero-point energy, spin–orbit coupling, a Hubbard U or long-range dispersion forces. Here r²SCAN relaxes each crystal first and searches its magnetic orders. HSEsol then relaxes it again on a coarser k-mesh, and its energy is corrected to the usual mesh by the change that r²SCAN shows between the two. In HSE06, where we tested it, that leaves an error of about 2 meV per atom in an insulator, and up to 20 in a metal. Where both functionals give a crystal no moments and a gap of over 0.15 eV, and r²SCAN shows that the coarser mesh displaces its structure, that is corrected in the same way.", "caveats": ["Spin–orbit coupling, which is left out, may narrow this gap. In our tests on 257 tellurides, pooled over methods from PBE and r²SCAN to hybrids and G₀W₀, it took 0.2 eV off the gap in the median, and up to 0.6.", "HSEsol keeps HSE06's screening length, which HSE06's authors chose partly by its agreement with 13 solids' measured band gaps, and this crystal may have been among them."]}, "values": {"volume_Å3_per_atom": 22.29, "density_g_per_cm3": 3.51, "formation_energy_eV_per_atom": -1.169, "band_gap_eV": 3.06, "least_direct_gap_eV": 4.01, "magnetic_order": "none"}, "structure": {"cell": {"a": 6.443}, "sites": [["Li", "8c", 0.25, 0.25, 0.25], ["Te", "4a", 0, 0, 0]], "relaxed_in": "HSEsol", "starting_structure": "a measured one from the Crystallography Open Database", "before_relaxation": {"space_group": "Fm-3m", "cell": {"a": 6.504}, "sites": [["Li", "8c", 0.25, 0.25, 0.25], ["Te", "4a", 0, 0, 0]]}}, "measured": ["Measured at an unlisted temperature: a = 6.504 Å (Zintl et al., Zeitschrift für Elektrochemie und angewandte physikalische Chemie 40, 588, 1934; COD 1010875). Cells that old were often given in kX units, and so may be 0.2% too short. The relaxed volume is 2.8% smaller."], "notes_on_the_results": {"notes": ["Relaxed Li₂Te: space group Fm-3m, 3 atoms in the primitive cell, 22.29 Å³ per atom, 3.51 g/cm³", "Neighbours: Li has 4 Te at 2.79 Å [LiTe₄ tetrahedron]. Te has 8 Li at 2.79 Å [TeLi₈ cube]. The shortest Li–Li distance is 3.22 Å.", "Formation energy: −1.169 eV per atom, from bcc Li (space group Im-3m) and trigonal Te (space group P3_121).", "Magnetism: no moments.", "r²SCAN had relaxed the crystal to 23.01 Å³ per atom.", "Band gap (HSEsol): 3.06 eV, indirect, from Γ to X. The least direct gap is 4.01 eV, at Γ. Spin–orbit coupling, which is left out, may narrow this gap. In our tests on 257 tellurides, pooled over methods from PBE and r²SCAN to hybrids and G₀W₀, it took 0.2 eV off the gap in the median, and up to 0.6. On this structure r²SCAN's gap is 2.90 eV, and its least direct gap is 3.96 eV."]}, "run_times": {"this_calculation": ["r²SCAN single point, 4 runs (3 atoms): from 2 s (8×8×8 k-mesh) to 5 s (4×4×4 k-mesh) on 4 vCPUs, summing to 15 s.", "r²SCAN relaxation (3 atoms, 5×5×5 k-mesh, 4 steps): 5 s on 4 vCPUs (Intel Xeon Platinum 8488C).", "HSEsol relaxation (3 atoms, 4×4×4 k-mesh, 4 steps): 8 s on 16 vCPUs (AMD EPYC).", "r²SCAN single point with band energies, 3 runs (3 atoms, 5×5×5 k-mesh): from 4 s (bands at 47 k-points) to 4 s (bands at 6 k-points) on 4 vCPUs (AMD EPYC), summing to 12 s.", "HSEsol single point with band energies (3 atoms, 5×5×5 k-mesh, bands at 2 k-points): 8 s on 16 vCPUs (Intel Xeon).", "Together these used 6.4 vCPU-minutes."]}}